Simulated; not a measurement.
{"formula": "Mg12Au2Ga5", "space_group": "C2/m", "property": "Mössbauer parameters", "of": {"nucleus": "197Au"}, "method": {"name": "r²SCAN", "program": "dft", "known_error": "Those of linear gold(I) were 11 to 38% too small, and those of square-planar gold(III) up to 1.9 mm/s off, most of all where the measured one is near zero."}, "notes": ["Spin–orbit coupling is left out, which can move the gradients at and beside Au. In our tests it moved some heavy elements' by next to nothing, and Bi's in Bi₂Se₃ by over half.", "The line was fitted to shifts from −1.47 to +2.45 mm/s, so one outside that range may be further off."], "values": {"sites": {"Au": {"isomer_shift_mm_per_s": null, "quadrupole_splitting_mm_per_s": -0.18, "Vzz_1e21_V_per_m2": -1.67, "asymmetry": 0.06, "Vzz_axis": "towards a neighbouring Mg"}}}, "structure": {"cell": {"a": 11.528, "b": 9.004, "c": 7.312, "beta": 96.95}, "sites": [["Mg", "4i", 0.1115, 0, 0.1275], ["Mg", "4i", 0.4219, 0, 0.2713], ["Mg", "8j", 0.1107, 0.2723, 0.3761], ["Mg", "8j", 0.1441, 0.1719, 0.7784], ["Au", "4g", 0, 0.2859, 0], ["Ga", "2c", 0, 0, 0.5], ["Ga", "4i", 0.2353, 0, 0.4863], ["Ga", "4i", 0.3372, 0, 0.8934]], "relaxed_in": "r²SCAN", "starting_structure": "a calculated one from the Alexandria database"}, "ground_state": {"method": "r²SCAN", "program": "dft", "energy_above_hull_meV_per_atom": 84, "magnetic_order": "none"}, "notes_on_the_results": {"notes": ["The parameters are for atoms at rest. Velocities are for the γ ray of 77.3 keV. The splitting has the sign of eQVzz, for the ground level's tabulated quadrupole moment Q of +547 mb (Stone, IAEA, INDC(NDS)-0833, 2021).", "At Au the isomer shift comes out as +4.52 mm/s.", "At Au, a coarser mesh of k-points changes the quadrupole splitting by 0.03 mm/s.", "By Löwdin's projections in the DFT code, Au's d orbitals hold 9.74 electrons, and dxy + dx²−y² − (dxz + dyz)/2 − dz² is 0.00, with z along the axis of Vzz. These counts move charge from anions to cations, so they compare only between sites with like neighbours, and to about 0.03 electron. A positive imbalance makes Vzz more positive, but uneven p orbitals, which aren't counted, often outweigh it.", "The isomer shift is against a source in Pt, from the density at the nucleus by a straight line that is fitted to the measured shifts of 12 sites. It misses those by nearly a fifth of their range, so the shift isn't given as a value."]}, "run_times": {"this_property": ["r²SCAN single point with electric field gradients (19 atoms, 540 k-points): 50 s on 16 vCPUs (Intel Xeon).", "r²SCAN single point with electric field gradients on a coarser k-mesh as a check (19 atoms, 288 k-points): 2.3 min on 4 vCPUs (Intel Xeon).", "r²SCAN single point (19 atoms, 288 k-points): 20 s on 16 vCPUs (AMD EPYC).", "Together these used 28 vCPU-minutes."]}}